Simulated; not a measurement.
{"formula": "LaTi4(PO4)6", "space_group": "P1", "property": "orbital make-up of the electronic states", "method": {"name": "r²SCAN+U (U = 1.4 eV on Ti), with Löwdin's projections of the states", "program": "our DFT code", "known_error": "In our tests on eleven compounds of Cr to Ni, VASP's U, which acts on other orbitals than our DFT code's, gave the d states 1 to 9 points more of the valence edge, in one made the lowest empty state another band's, and moved the d states' centre up by up to 0.4 eV and the anion's p down by up to 0.6 in the five where those were compared, while another choice of orbitals often changes a share by 10 to 60% of itself."}, "notes": ["Our DFT code projects the states on free atoms' orbitals, made orthogonal by Löwdin's method, and our own script averages over energy, so counts and shares are approximate.", "A shell's centre is the mean energy of the middle 80% of its filled states, over all its element's atoms, and its marks are the means around their 10% and 90% points. Its count includes its share of the bonds, so a formally empty shell has one too.", "What a shell has below the lowest energy that is counted, as in the 2s bands of N, O and F, is left out, so its count can be short.", "Energies are from the valence-band top, and states are counted down to −12 eV. A shell may have gaps between its marks, so its centre is a mean and needn't be a level. Weight in a distant band can pull a mark far out, and the centre too.", "The U lowers the filled states of the shell that it acts on and raises the empty ones, so these figures depend on its size.", "The shares of the highest filled and the lowest empty state are means over any states that are degenerate with them. Those within 0.3 eV can differ, since a flatter band nearby can outweigh that state.", "The rest of the states lies in shells that aren't named, such as most elements' outer s, or in no orbital, as between the atoms. Most metals' empty p shells aren't projected on, so their neighbours' counts and shares take in part of that weight.", "The d shell of La is wide enough to take in part of the neighbours' states, so its weight in the filled states can be too high.", "The f shell of La is empty in the free atom, so its count is mixed in from other states, and its weight in the filled states depends much on the projection.", "The remaining notes are on the crystal's structure and ground state.", "r²SCAN+U can choose the wrong magnetic order, or give one to a crystal that really has none.", "A U can give moments to a compound with one d electron that really has none, as it does the metal SrVO₃, and VO₂, whose ions really pair."], "caution": "The crystal's structure or ground state is in some doubt; see the notes after the results.", "values": {"filled_shells": {"La 5d": {"electrons_per_atom": 1.0, "centre_eV": -6.17, "lower_mark_eV": -9.2, "upper_mark_eV": -3.7}, "La 4f": {"electrons_per_atom": 0.2, "centre_eV": -4.83, "lower_mark_eV": -8.1, "upper_mark_eV": -2.8}, "Ti 3d": {"electrons_per_atom": 1.9, "centre_eV": -6.06, "lower_mark_eV": -9.5, "upper_mark_eV": -1.6}, "P 3p": {"electrons_per_atom": 1.0, "centre_eV": -7.86, "lower_mark_eV": -8.9, "upper_mark_eV": -5.1}, "O 2p": {"electrons_per_atom": 5.0, "centre_eV": -5.56, "lower_mark_eV": -9.0, "upper_mark_eV": -3.3}}, "shares_within_0.3_eV_of_the_valence_band_top_percent": {"Ti 3d": 81, "O 2p": 13, "P 3p": 1, "La 4f": 1, "the rest": 3}, "shares_within_0.3_eV_of_the_conduction_band_bottom_percent": {"Ti 3d": 82, "O 2p": 12, "P 3p": 2, "the rest": 4}, "shares_of_the_highest_filled_state_percent": {"Ti 3d": 81, "O 2p": 13, "P 3p": 1, "La 4f": 1, "the rest": 3}, "shares_of_the_lowest_empty_state_percent": {"Ti 3d": 83, "O 2p": 10, "P 3p": 2, "La 4f": 1, "the rest": 4}, "other_spins_edge_below_the_valence_band_top_eV": 2.86, "other_spins_edge_above_the_conduction_band_bottom_eV": 0.01, "top_and_bottom_have_opposite_spins": false}, "structure": {"cell": {"a": 8.301, "b": 8.319, "c": 8.945, "alpha": 90.08, "beta": 117.55, "gamma": 119.94}, "sites": [["La", "1a", -0.0159, -0.0091, -0.0067], ["Ti", "1a", 0.2605, 0.644, 0.9396], ["Ti", "1a", 0.2663, 0.144, 0.45], ["Ti", "1a", 0.6655, 0.841, 0.5528], ["Ti", "1a", 0.676, 0.352, 0.0649], ["P", "1a", 0.179, 0.4551, 0.2472], ["P", "1a", 0.1866, 0.2508, 0.7589], ["P", "1a", 0.459, 0.0287, 0.2426], ["P", "1a", 0.47, 0.9631, 0.756], ["P", "1a", 0.7516, 0.751, 0.2446], ["P", "1a", 0.7569, 0.5285, 0.7578], ["O", "1a", 0.1183, 0.2479, 0.2584], ["O", "1a", 0.1777, 0.2033, 0.5876], ["O", "1a", 0.2287, 0.4816, 0.0998], ["O", "1a", 0.2498, 0.4591, 0.801], ["O", "1a", 0.2691, 0.8431, 0.0825], ["O", "1a", 0.3047, 0.8154, 0.7982], ["O", "1a", 0.344, 0.2192, 0.9133], ["O", "1a", 0.3401, 0.9871, 0.5766], ["O", "1a", 0.3389, 0.1127, 0.2676], ["O", "1a", 0.3713, 0.6013, 0.4258], ["O", "1a", 0.5519, 0.3706, 0.5835], ["O", "1a", 0.5823, 0.778, 0.0962], ["O", "1a", 0.5805, 0.9952, 0.4104], ["O", "1a", 0.6031, 0.8906, 0.7449], ["O", "1a", 0.6206, 0.1775, 0.1976], ["O", "1a", 0.6375, 0.1599, 0.8998], ["O", "1a", 0.6905, 0.5438, 0.1949], ["O", "1a", 0.7117, 0.5196, 0.9066], ["O", "1a", 0.7801, 0.7968, 0.4215], ["O", "1a", 0.8188, 0.7309, 0.7359], ["O", "1a", 0.9461, 0.5089, 0.8034], ["O", "1a", 0.9612, 0.1075, 0.7337], ["O", "1a", 0.9733, 0.8948, 0.2584], ["O", "1a", 0.9817, 0.4653, 0.1969]], "relaxed_in": "r²SCAN+U (U = 1.4 eV on Ti)", "starting_structure": "a guess, made by putting other elements into another crystal's structure, and relaxing or resizing it with learned potentials"}, "ground_state": {"method": "r²SCAN+U", "program": "our DFT code", "energy_above_hull_meV_per_atom": 7, "magnetic_order": "ferromagnetic", "kind_of_order_is_decided_in_this_method": false}, "notes_on_the_results": {"notes": ["The remaining notes are on the crystal's structure and ground state.", "The magnetic order is undecided, since the lowest states are too close to rank with confidence. The spins lie 8.3 Å or more apart and hardly couple, so they would be paramagnetic at all but the lowest temperatures.", "The electrons with a U may settle in several states, and this is the lowest that a search found in this cell."]}, "run_times": {"this_property": ["Our DFT code, r²SCAN+U single point with density of states (35 atoms, 100 k-points, 8×8×8 k-mesh for the density of states, spin-polarised): 11 min on 16 vCPUs (AMD EPYC)."]}}